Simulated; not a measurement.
{"formula": "Ti5CN4", "space_group": "Immm", "property": "surface energy and work function", "of": {"face": "(0 0 1)", "terminations": ["half a plane of TiN, with TiN at 1.49 Å, TiN at 3.00 Å and TiC at 4.50 Å beneath it as cut", "half a plane of TiN, with TiN at 1.51 Å and TiC at 3.02 Å beneath it as cut"]}, "method": {"name": "r²SCAN on a slab", "program": "dft", "known_error": "In our r²SCAN tests, work functions were 0.2 eV too low on average and up to 0.7 (37 faces of 16 crystals), and five elements' mean surface energies within 21% of measurement; compounds' are untested."}, "notes": ["The surface stress is rough: in our test on one face of a metal, it went from 0.8 to 1.9 N/m with the mesh and the thickness.", "The cut leaves half of one plane on each side, and a face that ends in a whole plane can have very different values.", "The cut breaks 54.8 Ti–Ti (3.00 to 3.02 Å) and 31.3 Ti–N (2.11 to 2.15 Å) bonds per nm², for the two new faces together.", "The slab's two sides differ, so its energy and stress are their means, and any pair of numbers is in the order of the terminations.", "The slab is bare and stoichiometric. A learned potential (PET-OMat) chose its cut and starting positions, from which r²SCAN relaxed it, with its middle held. A reconstruction may have been missed, and no other thickness was tried."], "structure": {"cell": {"a": 3.005, "b": 4.25, "c": 15.032}, "sites": [["Ti", "2a", 0, 0, 0], ["Ti", "4i", 0, 0, 0.1999], ["Ti", "4i", 0, 0, 0.4009], ["C", "2d", 0.5, 0, 0.5], ["N", "4j", 0.5, 0, 0.1008], ["N", "4j", 0.5, 0, 0.2987]], "relaxed_in": "r²SCAN", "starting_structure": "a calculated one from the Alexandria database", "slab": {"atoms": 40, "thickness_A": 15.0, "surface_cell": {"a": 4.25, "b": 6.01, "gamma": 90.0}}}, "values": {"mean_surface_energy_J_per_m2": 2.21, "work_function_eV": [2.79, 2.84], "mean_tensile_surface_stress_averaged_over_directions_N_per_m": 1.9, "outer_atoms_move_out_from_slab_middle_A": [{"Ti": -0.25, "N": -0.06}, {"Ti": -0.26, "N": -0.09}]}, "ground_state": {"method": "r²SCAN", "program": "dft", "energy_above_hull_meV_per_atom": 7, "magnetic_order": "none"}, "run_times": {"this_property": ["The learned potential PET-OMat, first guess at the structure, which DFT may not use (10 atoms): 9 s on 4 vCPUs (Intel Xeon).", "The learned potential PET-OMat, screening and relaxations of candidate slabs, 3 runs (at most 112 atoms): from 35 s (1 face) to 2.5 min (14 faces) on 16 vCPUs (AMD EPYC), summing to 3.8 min.", "r²SCAN relaxation in a fixed cell, 4 runs (cell with vacuum): from 28 s (50 atoms, 36 k-points, 6 steps) to 71 s (60 atoms, 30 k-points, 5 steps) on 16 vCPUs (AMD EPYC), summing to 3.0 min.", "r²SCAN single point, 8 runs: from 27 s (10 atoms, 2,016 k-points) to 67 s (60 atoms, 63 k-points, cell with vacuum) on 16 vCPUs (AMD EPYC), summing to 5.8 min.", "Together these used 3.4 vCPU-hours.", "These runs were for 4 cuts of its faces together."]}}